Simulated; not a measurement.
{"formula": "C20H14F4N4O2", "space_group": "P-1", "property": "band gap", "method": {"name": "HSE06, without phonons or spin–orbit coupling, but for the values that name the coupling", "program": "dft", "known_error": "In our tests on crystals of molecules or rare-gas atoms, HSE06's gap was 2 to 4.6 eV narrower than our G₀W₀'s and 3.8 narrower than one measured band gap, though 0.3 above one edge of absorption."}, "notes": ["HSE06's band edges were sought on its k-mesh, at points where the ground state's bands lie at or near their edges, and where its own levels pointed to a narrower gap. So a place that symmetry doesn't fix is usually taken from those bands, and is only rough.", "Coordinates of k are in the reciprocal axes of the conventional cell."], "structure": {"cell": {"a": 5.337, "b": 7.053, "c": 10.959, "alpha": 88.44, "beta": 85.87, "gamma": 78.34}, "sites": [["C", "2i", 0.0193, 0.1755, 0.4353], ["C", "2i", 0.0563, 0.7369, 0.9672], ["C", "2i", 0.0451, 0.3541, 0.3601], ["C", "2i", 0.0806, 0.1739, 0.7946], ["C", "2i", 0.1258, 0.6882, 0.8351], ["C", "2i", 0.1716, 0.7387, 0.1732], ["C", "2i", 0.1988, 0.8424, 0.4921], ["C", "2i", 0.216, 0.0131, 0.4297], ["C", "2i", 0.2433, 0.6976, 0.0511], ["C", "2i", 0.2523, 0.1336, 0.8861], ["H", "2i", 0.1257, 0.5333, 0.622], ["H", "2i", 0.1455, 0.1359, 0.701], ["H", "2i", 0.2143, 0.4059, 0.3843], ["H", "2i", 0.2559, 0.2843, 0.1889], ["H", "2i", 0.3128, 0.7022, 0.241], ["H", "2i", 0.4395, 0.6385, 0.0204], ["H", "2i", 0.4488, 0.0589, 0.8659], ["O", "2i", 0.3502, 0.6514, 0.792], ["N", "2i", 0.0767, 0.313, 0.2309], ["N", "2i", 0.1884, 0.1812, 0.0027], ["F", "2i", 0.3998, 0.6936, 0.4809], ["F", "2i", 0.4312, 1.0211, 0.3604]], "relaxed_in": "r²SCAN+rVV10", "starting_structure": "a measured one from the Crystallography Open Database"}, "values": {"band_gap_eV": 4.57, "gap_type": "indirect", "valence_top_at": "zone-boundary point k = (0.5, 0.5, 0)", "conduction_bottom_at": "zone-boundary point k = (0, 0, 0.5)", "least_direct_gap_eV": 4.72, "least_direct_gap_at": "near k = (0.5, 0.33, 0.5)", "band_gap_with_spin_orbit_eV": 4.57}, "ground_state": {"method": "r²SCAN+rVV10", "program": "dft", "energy_above_hull_meV_per_atom": 302, "band_gap_eV": 3.58, "magnetic_order": "none"}, "notes_on_the_results": {"notes": ["Spin–orbit coupling doesn't change the gap in r²SCAN on this structure, and so is taken not to change HSE06's."]}, "run_times": {"this_property": ["HSE06 single point with band energies (44 atoms, 18 k-points, bands at 7 k-points): 26 s on 16 vCPUs (AMD EPYC).", "r²SCAN single point, 2 runs (44 atoms): 6 s (30 k-points) and 18 s (112 k-points) on 16 vCPUs (AMD EPYC).", "r²SCAN single point with band energies, 2 runs (44 atoms, 30 k-points): 11 s (bands at 31 k-points) and 13 s (bands at 108 k-points) on 16 vCPUs (AMD EPYC).", "r²SCAN+SOC single point with band energies (44 atoms, 30 k-points, with a search for the band edges over many further k-points): 19 s on 16 vCPUs (AMD EPYC).", "Together these used 25 vCPU-minutes.", "Of these, the runs added for a study of the band edges with spin–orbit coupling (methods run: r²SCAN, r²SCAN+SOC) used 18 vCPU-minutes.", "A calculation may also rest on runs that weren't added for it."]}}